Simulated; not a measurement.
{"formula": "Ba2CuGe2O7", "space_group": "P-42_1m", "property": "magnetic ordering temperature, exchange couplings and magnons", "method": {"name": "r²SCAN fit to collinear orders' energies, with a classical Monte Carlo", "program": "The DFT code and UppASD 6.0.2", "known_error": "Our tests had too few crystals with such spins to give its error."}, "notes": ["The couplings are from the energies of collinear orders, with the relaxed crystal held. 13 runs were made, in cells of up to 48 atoms. The k-meshes have 12 to 27 points.", "The magnons are from linear spin-wave theory without anisotropy.", "This fit gave KCuF₃ five times its measured temperature, so with spins on Cu its temperatures may be far too high.", "The Curie–Weiss temperature is much rougher than an ordering temperature, and can have the wrong sign where couplings compete.", "A coupling's neighbours are the number of such pairs that an atom of its first site has, on average.", "With the same couplings, quantum spins S would have mean-field and Curie–Weiss temperatures (S + 1)/S times as large as these classical ones.", "The remaining notes are on the crystal's structure and ground state.", "r²SCAN can choose the wrong magnetic order, or give one to a crystal that really has none."], "caution": "Some of these results are doubtful; see the notes after them.", "structure": {"cell": {"a": 8.514, "c": 5.419}, "sites": [["Ba", "4e", 0.1665, 0.6665, 0.4922], ["Cu", "2a", 0, 0, 0], ["Ge", "4e", 0.3616, 0.8616, 0.0227], ["O", "2c", 0, 0.5, 0.8496], ["O", "4e", 0.3667, 0.8667, 0.7046], ["O", "8f", 0.0817, 0.1856, 0.8355]], "relaxed_in": "r²SCAN", "starting_structure": "a calculated one from the Materials Project"}, "values": {"neel_temperature_K": 6.3, "mean_field_temperature_K": 11, "curie_weiss_temperature_K": -11, "model_keeps_the_order": true, "magnon_bandwidth_meV": 5.5, "fastest_magnon_speed_km_per_s": 3.5, "slowest_magnon_speed_km_per_s": 0.88, "mean_spins_with_what_they_induce_μB": {"Cu": 1.0}, "chief_couplings": [{"pair": "Cu–Cu", "distance_Å": 6.02, "neighbours": 4, "spins": "opposed", "J_meV": -0.66}, {"pair": "Cu–Cu", "distance_Å": 8.1, "neighbours": 8, "spins": "opposed", "J_meV": -0.01}]}, "measured": ["The measured magnetic order is antiferromagnetic, in an incommensurate cycloid, at 1.55 K, by neutron diffraction, on a single crystal (Mühlbauer et al., arXiv:1710.04982, 2017).", "The measured Néel temperature is 3.2 K (quoted by Zheludev et al., arXiv:cond-mat/9707166, 1997).", "A real order can be non-collinear, or repeat over a longer distance than any of the few arrangements that are calculated."], "ground_state": {"method": "r²SCAN", "program": "dft", "energy_above_hull_meV_per_atom": 29, "magnetic_order": "antiferromagnetic"}, "notes_on_the_results": {"notes": ["They are fitted to E = −Σ J e·e over pairs of unit vectors, so a positive J favours parallel spins. There are 4 couplings, out to 8.5 Å, which take in those of longer bonds. Of the couplings, 2 are too small to tell from none, and taken as none. The fit misses the energies by 0.04 meV per spin, where those energies span 2.8 meV per spin. So large a misfit could hide weak couplings that matter, so the results are rough.", "All of one atom's couplings add up to: Cu +2.73 meV. In such a sum each counts as positive where it favours this order. In the model, parallel spins lie 2.7 meV per spin above this order, with the structure held.", "In the model this order is stable against every small turn, so no spiral, canting or other order lies lower.", "The remaining notes are on the crystal's structure and ground state.", "In rougher runs, whose k-points may differ, another magnetic order has nearly the lowest one's energy, and a gap in r²SCAN that is about 0.3 eV narrower.", "Without a U, the gap in r²SCAN of a compound with moments on an open d shell can be several times too narrow."]}, "run_times": {"this_property": ["r²SCAN single point, 3 runs (spin-polarised): from 50 s (24 atoms, 24 k-points) to 4.2 min (48 atoms, 12 k-points) on 4 vCPUs (AMD EPYC), summing to 6.2 min.", "r²SCAN single point, 10 runs (48 atoms, spin-polarised): from 41 s (3×3×3 k-mesh) to 2.2 min (16 k-points) on 16 vCPUs (AMD EPYC), summing to 11 min.", "UppASD, classical Heisenberg Monte Carlo temperature scan with the model's ground state and spin waves (2 spins and 12 couplings per cell, supercells of some thousands of spins): 20 s on 16 vCPUs (AMD EPYC).", "Together these used 3.6 vCPU-hours."]}}